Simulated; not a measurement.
{"formula": "Rh3Cu2Sb", "space_group": "P-3m1", "property": "electric field gradients and quadrupole couplings", "method": {"name": "r²SCAN", "program": "dft", "known_error": "In our tests on 74 crystals, 83 quadrupole couplings of various elements lay typically 10% from the measured ones, and within 25% four times in five, though small ones can be far off."}, "notes": ["The gradients are for atoms at rest. Vzz is the tensor's principal value of largest size. A coupling is the size of eQVzz/h, for the isotope's tabulated quadrupole moment Q (Stone, IAEA, INDC(NDS)-0833, 2021). A site's number counts its element's sites in the structure's order.", "Spin–orbit coupling is left out, which can move the gradients at and beside Sb. In our tests it moved some heavy elements' by next to nothing, and Bi's in Bi₂Se₃ by over half."], "caution": "Some of these results are doubtful; see the notes after them.", "structure": {"cell": {"a": 4.285, "c": 5.282}, "sites": [["Rh", "1a", 0, 0, 0], ["Rh", "2d", "1/3", "2/3", 0.3367], ["Cu", "2d", "1/3", "2/3", 0.8563], ["Sb", "1b", 0, 0, 0.5]], "relaxed_in": "r²SCAN", "starting_structure": "a calculated one from the Open Quantum Materials Database"}, "values": {"sites": {"Rh1": {"Vzz_1e21_V_per_m2": 5.31, "asymmetry": 0.0}, "Rh2": {"Vzz_1e21_V_per_m2": -2.72, "asymmetry": 0.0}, "Cu": {"Vzz_1e21_V_per_m2": 0.3, "asymmetry": 0.0, "Vzz_axis": "along c (towards a neighbouring Rh)", "isotope": "63Cu", "quadrupole_coupling_size_MHz": 1.61, "highest_NQR_line_MHz": 0.805}, "Sb": {"Vzz_1e21_V_per_m2": 2.42, "asymmetry": 0.0, "isotope": "121Sb", "quadrupole_coupling_size_MHz": 31.8, "highest_NQR_line_MHz": 9.54}}}, "ground_state": {"method": "r²SCAN", "program": "dft", "energy_above_hull_meV_per_atom": 0, "magnetic_order": "none"}, "notes_on_the_results": {"notes": ["At Cu, a coarser mesh of k-points changes the gradient by 14%.", "By Löwdin's projections, Cu's d orbitals hold 9.74 electrons, and dxy + dx²−y² − (dxz + dyz)/2 − dz² is 0.00, with z along the axis of Vzz. These counts move charge from anions to cations, so they compare only between sites with like neighbours, and to about 0.03 electron. A positive imbalance makes Vzz more positive, but uneven p orbitals, which aren't counted, often outweigh it.", "At Rh1, Rh2 and Sb, a coarser mesh of k-points may change the gradient by up to a quarter, or by 0.04 × 10²¹ V/m² where it is small."]}, "run_times": {"this_property": ["r²SCAN single point with electric field gradients (6 atoms, 5,808 k-points): 22 s on 16 vCPUs (AMD EPYC).", "r²SCAN single point with electric field gradients (6 atoms, 2,304 k-points): 33 s on 4 vCPUs (AMD EPYC).", "r²SCAN single point (6 atoms, 1,152 k-points): 21 s on 4 vCPUs (AMD EPYC).", "Together these used 9.5 vCPU-minutes."]}}